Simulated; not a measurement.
{"formula": "SrS", "space_group": "Fm-3m", "property": "point defect", "of": {"defect": "F on S's site"}, "method": {"name": "DD-RSH-CAM supercell at one k-point, with the atoms held where r²SCAN+rVV10 left them after a search in PBEsol, and corrected for its size", "program": "VASP 6.6.1, with our DFT code for the band gap and the permittivities, and pydefect 0.10.1 for the correction", "known_error": "Seventeen donors' levels were 0.19 eV from measured ones on average, but the six deeper than 0.1 eV were 0.4 off and the worst 1.7."}, "notes": ["Charges from +1 to −1 were calculated, in a supercell of 54 atoms whose images lie 12.8 Å apart. There, at one mean-value k-point, away from Γ, VASP relaxed ten defect structures with PBEsol, and then, with r²SCAN+rVV10, the best at each charge that the defect held. A relaxation stops, often at its first step in the second functional, once it is predicted to gain under 4 meV more in the first or 8 meV in the second, and that gain is counted. One that runs out of steps may have up to 50 meV left. The size correction (after Kumagai and Oba) uses a static permittivity of 10.2.", "Only the nearest neighbours are listed, so longer bonds may be left out.", "A shallow level's depth isn't the hybrid's own, since the model takes its mass and permittivity from the study in r²SCAN.", "The remaining notes are on the crystal's structure and ground state.", "The gap in r²SCAN+rVV10 is typically 20 to 30% too narrow, by our tests."], "caution": "Some of these results are doubtful; see the notes after them.", "structure": {"cell": {"a": 6.016}, "sites": [["Sr", "4a", 0, 0, 0], ["S", "4b", 0.5, 0.5, 0.5]], "relaxed_in": "r²SCAN+rVV10", "starting_structure": "a measured one from the Crystallography Open Database"}, "values": {"host_band_gap_eV": 4.27, "stable_charges": [1, 0], "transition_levels": [{"charges": "+1/0", "above_valence_band_eV": 4.22, "below_conduction_band_eV": 0.05, "kind": "shallow donor"}]}, "ground_state": {"method": "r²SCAN+rVV10", "program": "our DFT code", "energy_above_hull_meV_per_atom": 0, "magnetic_order": "none"}, "notes_on_the_results": {"notes": ["VASP then ran DD-RSH-CAM on two of the defect's structures and on the perfect cell, with the atoms held. Those are the states that were stable in r²SCAN or might become so, and the hybrid hasn't tested any other charge. The valence-band top is the perfect cell's highest level, moved by r²SCAN's step from its k-point to the true top, and the gap of 4.3 eV is DD-RSH-CAM's by our DFT code. DD-RSH-CAM's share of exact exchange falls from 100% at short range to 23% at long range, which is the inverse of the crystal's electronic permittivity, and is half way between at 0.4 Å.", "As the Fermi level rises through the gap, the defect's charge goes from +1 to 0. (+1/0) is shallow: no deeper state of its electron was found, and a hydrogen-like model with a calculated band mass of 0.41 free-electron masses binds it by roughly 0.053 eV. No negative state was found to be stable in the gap.", "Counting from the valence-band top, the study from r²SCAN+rVV10's energies, in HSE06's gap of 3.4 eV, has (+1/0) shallow, about 0.053 eV from the conduction-band bottom by a hydrogen-like model.", "At a charge of +1, it has 3 Sr at 2.63 to 2.67 Å, where S had 6 Sr at 3.01 Å (of which 3 Sr are now 3.53 to 3.55 Å away), and lies 0.6 Å off the site.", "In DD-RSH-CAM some of the charge is in a band at a charge of 0, so that state is left out.", "At a charge of −1 the extra electrons spread widely from each of the search's usual starting structures that settled in PBEsol, whose conduction band lies too low. So three distorted starting structures were relaxed again at a k-point where that band lies 0.28 eV higher. None gave a settled structure with those electrons localised in the gap. A DX centre isn't ruled out.", "These further numbers aren't settled. A state at a charge of 0 isn't counted, since some of the charge is in a band. If it is counted, then by DD-RSH-CAM's own states, at +1 and 0, (+1/0) lies 0.07 eV below the conduction-band bottom. The energy of so spread an electron depends on the cell. At its one k-point, the perfect crystal's lowest empty level lies 0.45 eV above the conduction-band bottom, and the electron gains up to 0.36 eV by exchange with itself."]}, "run_times": {"this_property": ["Our DFT code, r²SCAN DFPT permittivity and Born charges with their ground state (2 atoms, 6×6×6 k-mesh, further k-points of its own for the field's response): 5 s on 4 vCPUs (AMD EPYC).", "Our DFT code, RPA@r²SCAN dielectric matrix at one q-point with its ground state (2 atoms, 2×2×2 k-mesh, 489 empty bands, 150 eV screening cutoff): 3 s on 4 vCPUs (AMD EPYC).", "Our DFT code, DD-RSH-CAM single point (2 atoms, 6×6×6 k-mesh): 5 s on 16 vCPUs (AMD EPYC).", "Our DFT code, r²SCAN single point, 2 runs (2 atoms): 4 s (9×9×9 k-mesh) and 6 s (6×6×6 k-mesh) on 4 vCPUs (AMD EPYC).", "Our DFT code, r²SCAN single point with band energies, 3 runs (2 atoms): from 4 s (6×6×6 k-mesh, bands at 46 k-points) to 4 s (7×7×7 k-mesh, bands at 4 k-points) on 4 vCPUs (AMD EPYC), summing to 12 s.", "Our DFT code, HSE06 single point (2 atoms, 6×6×6 k-mesh): 4 s on 16 vCPUs (AMD EPYC).", "Our DFT code, r²SCAN DFPT Γ-point phonons, permittivity and Born charges with their ground state (2 atoms, 6×6×6 k-mesh, further k-points of its own for the field's response): 7 s on 4 vCPUs (AMD EPYC).", "pydefect, finite-size charge corrections, 9 runs: 2 to 3 s each on 4 vCPUs, summing to 20 s.", "Its runs, timed or not, include those on the perfect crystal, and the semilocal search for the defect's structures."]}}